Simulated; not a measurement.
{"formula": "C12H40As2Mn3N8S8", "space_group": "P-1", "property": "band gap", "method": {"name": "HSE06, without phonons or spin–orbit coupling", "program": "dft", "known_error": "In our tests on eight chalcogenides of divalent manganese, HSE06 missed the measured gap by 0.3 eV on average, and was about 1 eV too narrow in the one oxide."}, "notes": ["Whether the gap is direct is judged in the zone of the magnetic cell, which is twice as large as the crystal's primitive cell and folds its bands.", "Excitations within a partly filled d shell can absorb light far below this gap.", "The remaining notes are on the crystal's structure and ground state.", "r²SCAN+rVV10 can choose the wrong magnetic order, or give one to a crystal that really has none."], "values": {"band_gap_eV": 2.52, "gap_type": "direct", "least_direct_gap_eV": 2.52}, "structure": {"cell": {"a": 6.904, "b": 10.341, "c": 10.661, "alpha": 87.32, "beta": 87.09, "gamma": 87.47}, "sites": [["N", "2i", 0.1621, 0.1825, 0.9442], ["N", "2i", 0.2189, 0.7967, 0.4409], ["N", "2i", 0.2399, 0.8563, 0.0196], ["N", "2i", 0.3018, 0.7066, 0.6821], ["H", "2i", 0.0122, 0.7378, 0.1976], ["H", "2i", 0.029, 0.6609, 0.5192], ["H", "2i", 0.0734, 0.3798, 0.8994], ["H", "2i", 0.1022, 0.8412, 0.3993], ["H", "2i", 0.1161, 0.4816, 0.6789], ["H", "2i", 0.125, 0.7125, 0.9211], ["H", "2i", 0.1718, 0.6987, 0.7315], ["H", "2i", 0.2233, 0.2162, 0.0214], ["H", "2i", 0.1919, 0.5964, 0.4022], ["H", "2i", 0.2709, 0.1679, 0.8778], ["H", "2i", 0.2636, 0.5238, 0.0449], ["H", "2i", 0.2626, 0.408, 0.559], ["H", "2i", 0.305, 0.8693, 0.1019], ["H", "2i", 0.3321, 0.8018, 0.3761], ["H", "2i", 0.3442, 0.871, 0.9493], ["H", "2i", 0.3641, 0.4406, 0.7028], ["H", "2i", 0.3551, 0.6284, 0.1516], ["H", "2i", 0.4111, 0.6861, 0.7421], ["H", "2i", 0.4638, 0.6109, 0.5446], ["H", "2i", 0.4495, 0.6296, -0.0065], ["Mn", "1a", 0, 0, 0], ["Mn", "2i", 0.3081, 0.9098, 0.6014], ["C", "2i", 0.0188, 0.2819, 0.8993], ["C", "2i", 0.1666, 0.7249, 0.0174], ["C", "2i", 0.179, 0.6616, 0.4807], ["C", "2i", 0.2616, 0.4772, 0.6333], ["C", "2i", 0.3137, 0.6118, 0.5828], ["C", "2i", 0.3174, 0.6206, 0.0537], ["As", "2i", 0.247, 0.1304, 0.296], ["S", "2i", 0.0121, 0.9697, 0.7476], ["S", "2i", 0.2346, 0.325, 0.2195], ["S", "2i", 0.2984, 0.133, 0.4964], ["S", "2i", 0.4948, 0.0135, 0.2219]], "relaxed_in": "r²SCAN+rVV10", "starting_structure": "a measured one from the Crystallography Open Database"}, "ground_state": {"method": "r²SCAN+rVV10", "program": "dft", "energy_above_hull_meV_per_atom": 67, "band_gap_eV": 1.12, "magnetic_order": "antiferromagnetic"}, "run_times": {"this_property": ["HSE06 single point with band energies (146 atoms, 4 k-points, bands at 2 k-points, spin-polarised): 2.4 min on 32 vCPUs (AMD EPYC)."]}}